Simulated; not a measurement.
{"formula": "Sr4SiAs4", "space_group": "P-43n", "property": "orbital make-up of the electronic states", "method": {"name": "r²SCAN+rVV10, with Löwdin's projections of the states", "program": "our DFT code", "known_error": "In our tests on 61 crystals, our DFT code and VASP agreed within 0.05 eV on a centre and 1 point on a share nine times in ten, but another choice of orbitals often changes a share by 10 to 60% of itself, and typically moves a centre by 0.1 eV, or by 0.3 for an early metal's d and 0.7 for a metal's p."}, "notes": ["Our DFT code projects the states on free atoms' orbitals, made orthogonal by Löwdin's method, and our own script averages over energy, so counts and shares are approximate.", "A shell's centre is the mean energy of the middle 80% of its filled states, over all its element's atoms, and its marks are the means around their 10% and 90% points. Its count includes its share of the bonds, so a formally empty shell has one too.", "Energies are from the valence-band top, and states are counted down to −17 eV. A shell may have gaps between its marks, so its centre is a mean and needn't be a level. Weight in a distant band can pull a mark far out, and the centre too.", "The shares of the highest filled and the lowest empty state are means over any states that are degenerate with them. Those within 0.3 eV can differ, since a flatter band nearby can outweigh that state.", "The rest of the states lies in shells that aren't named, such as most elements' outer s, or in no orbital, as between the atoms. Most metals' empty p shells aren't projected on, so their neighbours' counts and shares take in part of that weight.", "The empty d shell of Sr is projected on for the shares, and not for the counts.", "The d shell of Sr is wide enough to take in part of the neighbours' states, so its weight in the filled states can be too high.", "The remaining notes are on the crystal's structure and ground state.", "The gap in r²SCAN+rVV10 is typically 20 to 30% too narrow, by our tests."], "values": {"filled_shells": {"Si 3p": {"electrons_per_atom": 2.6, "centre_eV": null, "lower_mark_eV": null, "upper_mark_eV": -2.6}, "As 4s": {"electrons_per_atom": 1.7, "centre_eV": -9.65, "lower_mark_eV": -11.1, "upper_mark_eV": -5.8}, "As 4p": {"electrons_per_atom": 4.6, "centre_eV": -1.44, "lower_mark_eV": -3.7, "upper_mark_eV": -0.3}}, "shares_within_0.3_eV_of_the_valence_band_top_percent": {"As 4p": 84, "Sr 4d": 13, "the rest": 3}, "shares_within_0.3_eV_of_the_conduction_band_bottom_percent": {"Sr 4d": 63, "As 4p": 18, "Si 3p": 4, "As 4s": 1, "the rest": 14}, "shares_of_the_highest_filled_state_percent": {"As 4p": 91, "Sr 4d": 6, "the rest": 3}, "shares_of_the_lowest_empty_state_percent": {"Sr 4d": 67, "As 4p": 19, "Si 3p": 1, "As 4s": 1, "the rest": 13}}, "structure": {"cell": {"a": 12.713}, "sites": [["Sr", "8e", 0.1447, 0.1447, 0.1447], ["Sr", "24i", 0.0963, 0.3556, 0.8678], ["Si", "2a", 0, 0, 0], ["Si", "6c", 0.25, 0.5, 0], ["As", "8e", 0.3922, 0.3922, 0.3922], ["As", "24i", 0.1059, 0.3517, 0.6166]], "relaxed_in": "r²SCAN+rVV10", "starting_structure": "a calculated one from the Materials Project"}, "ground_state": {"method": "r²SCAN+rVV10", "program": "our DFT code", "energy_above_hull_meV_per_atom": 0, "magnetic_order": "none"}, "notes_on_the_results": {"notes": ["Part of Si 3p lies far down, among the s bands, which pull its lower mark down to −9.9 eV, and can pull its centre too, which comes out at −4.91 eV, so neither is given as a value."]}, "run_times": {"this_property": ["Our DFT code, r²SCAN+rVV10 single point with density of states, 2 runs (72 atoms, 3×3×3 k-mesh, 5×5×5 k-mesh for the density of states): 13 min each on 16 vCPUs (AMD EPYC).", "Of these, the runs added for the analysis of the shells (methods run: r²SCAN+rVV10) used 3.6 vCPU-hours.", "Of these, the runs added for the analysis of the band edges (methods run: r²SCAN+rVV10) used 3.4 vCPU-hours.", "A calculation may also rest on runs that weren't added for it."]}}